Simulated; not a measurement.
{"formula": "Ca2In9Ga", "space_group": "P4/mmm", "property": "surface energy and work function", "of": {"face": "(0 0 1)", "termination": "half a plane of InGa, with 2 In at 2.22 Å beneath it as cut"}, "method": {"name": "r²SCAN on a slab", "program": "dft", "known_error": "In our r²SCAN tests, work functions were 0.2 eV too low on average and up to 0.7 (37 faces of 16 crystals), and five elements' mean surface energies within 21% of measurement; compounds' are untested."}, "notes": ["The surface stress is rough: in our test on one face of a metal, it went from 0.8 to 1.9 N/m with the mesh and the thickness.", "The cut leaves half of one plane on each side, and a face that ends in a whole plane can have very different values.", "The cut breaks 27.7 In–Ga (3.21 to 3.29 Å) and 18.5 In–In (3.21 Å) bonds per nm², for the two new faces together.", "The slab is bare and stoichiometric. A learned potential (PET-OMat) chose its cut and starting positions, from which r²SCAN relaxed it. A reconstruction may have been missed, and no other thickness was tried."], "values": {"surface_energy_J_per_m2": 0.44, "work_function_eV": 4.22, "tensile_surface_stress_averaged_over_directions_N_per_m": 0.9, "outer_atoms_move_out_from_slab_middle_A": {"In": 0.18, "Ga": -0.69}}, "structure": {"cell": {"a": 4.655, "c": 14.036}, "sites": [["Ca", "2g", 0, 0, 0.3294], ["In", "1c", 0.5, 0.5, 0], ["In", "2e", 0, 0.5, 0.5], ["In", "2h", 0.5, 0.5, 0.3379], ["In", "4i", 0, 0.5, 0.1579], ["Ga", "1a", 0, 0, 0]], "relaxed_in": "r²SCAN", "starting_structure": "a calculated one from the Alexandria database", "slab": {"atoms": 24, "thickness_A": 14.0, "surface_cell": {"a": 4.66, "b": 9.31, "gamma": 90.0}}}, "ground_state": {"method": "r²SCAN", "program": "dft", "energy_above_hull_meV_per_atom": 68, "magnetic_order": "none"}, "notes_on_the_results": {"notes": ["Another cut of this face gives 0.48 J/m², as the mean of its two sides.", "Another cut of this face gives 0.45 J/m², as the mean of its two sides."]}, "run_times": {"this_property": ["The learned potential PET-OMat, first guess at the structure, which DFT may not use (12 atoms): 9 s on 4 vCPUs (AMD EPYC).", "The learned potential PET-OMat, screening and relaxations of candidate slabs, 4 runs (at most 112 atoms): from 32 s (1 face) to 3.6 min (13 faces) on 16 vCPUs, summing to 6.0 min.", "r²SCAN relaxation in a fixed cell, 8 runs (cell with vacuum): from 14 s (12 atoms, 64 k-points, 3 steps) to 10 min (72 atoms, 12 k-points, 19 steps) on 16 vCPUs, summing to 18 min.", "r²SCAN single point, 2 runs (12 atoms, 144 k-points, cell with vacuum): 86 to 96 s each on 4 vCPUs (Intel Xeon).", "r²SCAN single point, 11 runs: from 13 s (12 atoms, 672 k-points) to 4.2 min (72 atoms, 24 k-points, cell with vacuum) on 16 vCPUs, summing to 16 min.", "Together these used 11 vCPU-hours.", "These runs were for 8 cuts of its faces together."]}}